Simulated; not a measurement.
{"formula": "YMnRh2", "space_group": "Fm-3m", "property": "relaxed structure and formation energy", "method": {"name": "r²SCAN", "program": "dft", "known_error": "On magnetic metals in our tests, it missed measured formation enthalpies by 0.08 eV per atom and volumes by 2% on average. Its competing phases and elements may have used any of our builds. Put on one zero, their energies agreed within 0.13 meV per atom in nine of ten, but about one magnetic run in fifty ended in another state."}, "notes": ["A learned potential took the relaxation's first steps, and DFT finished it. No distortion of lower symmetry was looked for, except any that an order of spins or orbitals brings, so the crystal may be unstable against one.", "The hull is built from a list of measured and predicted phases of these elements, in the same method. Most of those were relaxed by a learned potential and then loosely by DFT, which in a few left the potential's cell as it was.", "In our tests the cohesive energies of 22 transition metals missed by 0.4 eV per atom on average, and a compound carries its elements' errors in proportion.", "The states at the Fermi level are averaged over about 0.1 eV.", "The formation energy is relative to hcp Y (ferromagnetic in r²SCAN, unlike the real metal; the moments lower that metal by about 40 meV per Y atom), antiferromagnetic δ-Mn (lower in r²SCAN than its usual form) and fcc Rh.", "Our list of phases has no other structure of this formula, so none was compared.", "r²SCAN can give a metal moments that are too large, or that the real one lacks, and can choose the wrong order."], "values": {"formation_energy_eV_per_atom": -0.625, "energy_above_hull_meV_per_atom": 31, "cohesive_energy_eV_per_atom": 5.18, "band_gap_eV": 0.0, "states_at_fermi_level_per_eV_per_atom": 0.45, "unenhanced_sommerfeld_coefficient_mJ_per_K2_per_mol_of_atoms": 1.07, "density_g_per_cm3": 8.58, "volume_Å3_per_atom": 16.93, "magnetic_order": "ferromagnetic", "kind_of_order_is_decided_in_this_method": true, "net_moment_μB_per_formula_unit": 4.68, "dimensions_of_bonding": 3, "is_polar": false, "nearest_neighbours_Å": {"Mn–Rh": 2.8, "Y–Rh": 2.8}, "neighbours": {"Y": "8 Rh at 2.80 Å and 6 Mn at 3.23 Å", "Mn": "8 Rh at 2.80 Å and 6 Y at 3.23 Å", "Rh": "4 Y at 2.80 Å, 4 Mn at 2.80 Å and 6 Rh at 3.23 Å"}, "lowest_mixture_of_other_formulas": [{"formula": "Y2MnRh3", "space_group": "R-3m", "share_of_atoms": 0.5, "formation_energy_eV_per_atom": -0.731, "structure_is_by_analogy": true}, {"formula": "Mn2Rh", "space_group": "Cmcm", "share_of_atoms": 0.25, "formation_energy_eV_per_atom": -0.39, "structure_is_from": "Alexandria"}, {"formula": "YRh2", "space_group": "Fd-3m", "share_of_atoms": 0.25, "formation_energy_eV_per_atom": -0.774, "structure_is_from": "the Materials Project"}], "energy_above_that_mixture_meV_per_atom": 31}, "structure": {"cell": {"a": 6.47}, "sites": [["Y", "4a", 0, 0, 0], ["Mn", "4b", 0.5, 0.5, 0.5], ["Rh", "8c", 0.25, 0.25, 0.25]], "relaxed_in": "r²SCAN", "before_relaxation": {"source": "a calculated one from the Alexandria database", "space_group": "Fm-3m", "cell": {"a": 6.503}, "sites": [["Y", "4a", 0, 0, 0], ["Mn", "4b", 0.5, 0.5, 0.5], ["Rh", "8c", 0.25, 0.25, 0.25]]}}, "notes_on_the_results": {"notes": ["The relaxed crystal is itself among the listed phases, one built by analogy."]}, "run_times": {"relaxation_and_ground_state": ["The learned potential PET-OMat, first guess at the structure, which DFT may not use (4 atoms): 8 s on 4 vCPUs (AMD EPYC).", "r²SCAN single point, 7 runs (spin-polarised): from 6 s (4 atoms, 5×5×5 k-mesh) to 24 s (8 atoms, 432 k-points, light settings) on 4 vCPUs, summing to 73 s.", "r²SCAN single point, 3 runs (spin-polarised): from 8 s (16 atoms, 256 k-points, light settings) to 16 s (8 atoms, 864 k-points) on 16 vCPUs (AMD EPYC), summing to 36 s.", "r²SCAN relaxation (4 atoms, 8×8×8 k-mesh, spin-polarised, 4 steps): 8 s on 4 vCPUs (AMD EPYC).", "r²SCAN relaxation, 2 runs (spin-polarised, 4 steps): 8 s (8 atoms, 256 k-points) and 13 s (4 atoms, 15×15×15 k-mesh) on 16 vCPUs (AMD EPYC).", "r²SCAN single point with band energies (4 atoms, 15×15×15 k-mesh, bands at 108 k-points, spin-polarised): 18 s on 4 vCPUs (AMD EPYC).", "Together these used 22 vCPU-minutes."]}}